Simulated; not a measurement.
{"formula": "CdBeS2", "space_group": "Pna2_1", "property": "band gap under pressure", "method": {"name": "r²SCAN, from cells of slightly less and more volume with the shape and atoms relaxed, at 0 K", "program": "dft", "known_error": "In our tests of r²SCAN on nine mostly stiff crystals without moments, the gap's dE/d ln V was on average 1.0 eV from the measured one and its dE/dP 7 meV per GPa, though a soft crystal's error per GPa can be many times that."}, "notes": ["The remaining notes are on the crystal's structure and ground state.", "The gap in r²SCAN is typically 20 to 30% too narrow, by our tests."], "structure": {"cell": {"a": 6.443, "b": 7.657, "c": 6.196}, "sites": [["Cd", "4a", 0.0892, 0.1223, 0], ["Be", "4a", 0.0707, 0.6257, 0.0008], ["S", "4a", 0.0502, 0.596, 0.6592], ["S", "4a", 0.1111, 0.1543, 0.5927]], "relaxed_in": "r²SCAN", "starting_structure": "a calculated one from the Alexandria database"}, "values": {"gap_slope_with_pressure_meV_per_GPa": 44.2, "gap_slope_with_log_volume_eV": -3.37, "least_direct_gap_slope_with_log_volume_eV": -3.37, "hydrostatic_bulk_modulus_GPa": 76.3}, "ground_state": {"method": "r²SCAN", "program": "dft", "energy_above_hull_meV_per_atom": 31, "band_gap_eV": 3.04, "magnetic_order": "none"}, "notes_on_the_results": {"notes": ["With 2% less and more volume (steps of 0.02 in ln V), and the shape and atoms relaxed, the pressure changes by +1.59 and −1.46 GPa, which is a bulk modulus of 76.3 GPa. Each 1% of volume changes a by 0.40%, b by 0.30% and c by 0.30%.", "The r²SCAN gap changes by +67 meV when squeezed and by −68 meV when stretched, so dE/d ln V is −3.37 eV and dE/dP is 44.2 meV per GPa.", "The gap stays direct, so the least direct gap has nearly the same slope."]}, "run_times": {"this_property": ["r²SCAN relaxation in a fixed cell, 6 runs (16 atoms, 120 k-points): from 13 s (1 step) to 23 s (4 steps) on 16 vCPUs (AMD EPYC), summing to 2.0 min.", "r²SCAN single point with band energies, 3 runs (16 atoms, 36 k-points, bands at 47 k-points): 10 to 13 s each on 16 vCPUs (AMD EPYC), summing to 35 s.", "Together these used 41 vCPU-minutes."]}}